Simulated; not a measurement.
{"material": "amorphous Si₄₇C₃₀N₁₇H₆ at 2.497 g/cm³", "nominal_atomic_percent": {"C": 30.0, "H": 6.0, "N": 17.0, "Si": 47.0}, "how_its_cells_were_made": "Learned potentials (NEPs) cooled 6 melts of about 105 atoms (starting temperature 3600 to 4000 K) at 8.8 to 540 K/ps, at the stated density. Of several coolings of each, the amorphous one of lowest energy was annealed by the learned potential PET-MAD. The amorphous ones were 5 from the NEP fitted to PBEsol. VASP, in r²SCAN+rVV10 without spin, then relaxed each glass's atoms at 0 K. Springs hindered gas molecules from forming while it was hot. The density is an input. So fast a quench leaves far more dangling bonds than a real film has, and the composition may really crystallise or unmix.", "remarks": ["Some of these results are doubtful; see the notes after them."], "cell": "Number 4 of 5. One cell's values scatter about the glass's.", "atoms_in_the_cell": {"C": 31, "H": 6, "N": 18, "Si": 49}, "structure": {"method": "A learned potential's quench, last relaxed in r²SCAN+rVV10 by our DFT code.", "cubic_cell_side_angstrom": 11.01, "positions_angstrom": {"C": [[0.62, 2.5, 3.43], [2.66, 9.02, 2.93], [2.18, 0.05, 4.8], [5.18, 6.6, 7.29], [7.65, 5.6, 5.08], [9.02, 6.04, 10.19], [6.05, 9.12, 1.65], [6.18, 8.17, 4.19], [8.71, 3.28, 2.86], [6.14, 2.74, 3.88], [7.43, 10.79, 10.42], [8.07, 8.71, 8.52], [7.74, 10.92, 2.82], [9.91, 6.68, 7.05], [2.04, 10.32, 7.85], [10.76, 10.29, 2.99], [10.23, 7.0, 2.13], [8.99, 1.25, 4.78], [4.23, 9.43, 5.9], [8.89, 8.8, 0.62], [1.56, 0.56, 0.78], [7.99, 3.08, 10.58], [3.54, 9.88, 10.96], [4.42, 6.92, 1.52], [1.17, 8.28, 5.46], [7.73, 5.13, 7.9], [4.32, 1.43, 6.74], [10.22, 3.76, 6.13], [7.12, 6.01, 1.93], [3.38, 2.76, 4.15], [8.98, 8.94, 5.3]], "H": [[5.1, 4.17, 1.26], [3.75, 6.5, 9.56], [5.42, 3.03, 8.85], [7.88, 2.27, 7.06], [10.23, 6.45, 3.08], [2.53, 4.25, 1.86]], "N": [[10.48, 10.59, 9.64], [1.43, 2.0, 6.37], [2.44, 5.82, 3.93], [3.55, 1.23, 9.6], [0.48, 4.88, 8.5], [7.08, 10.84, 6.6], [4.92, 0.13, 3.68], [10.22, 1.63, 0.82], [3.11, 3.84, 8.21], [5.09, 10.19, 8.46], [5.08, 4.23, 6.23], [6.05, 5.45, 10.14], [0.83, 8.6, 0.75], [10.04, 0.7, 7.24], [4.39, 1.71, 1.36], [5.68, 8.13, 10.08], [0.59, 2.2, 9.07], [0.95, 5.69, 0.01]], "Si": [[7.34, 4.54, 3.36], [0.24, 5.36, 6.83], [3.64, 10.11, 4.22], [4.76, 8.58, 0.49], [1.83, 1.84, 4.61], [1.57, 3.6, 8.82], [7.79, 7.52, 4.82], [0.35, 1.1, 2.11], [8.97, 9.74, 9.98], [10.02, 2.81, 4.32], [4.67, 1.8, 2.97], [2.09, 9.72, 1.07], [7.62, 4.71, 9.75], [2.51, 0.6, 6.58], [7.67, 9.2, 6.75], [8.74, 6.87, 0.96], [5.51, 8.08, 6.06], [10.41, 8.86, 1.71], [8.63, 6.83, 8.45], [5.59, 5.5, 0.84], [2.79, 7.07, 2.55], [6.37, 5.32, 6.64], [4.18, 2.37, 8.42], [9.19, 10.54, 4.0], [6.15, 10.01, 3.24], [3.48, 10.51, 9.19], [7.55, 10.02, 1.12], [3.77, 5.2, 6.93], [3.42, 0.88, 0.33], [5.28, 10.84, 6.87], [5.19, 6.7, 9.22], [7.69, 1.72, 3.53], [5.98, 7.46, 2.47], [9.0, 2.84, 1.04], [8.43, 1.01, 6.5], [1.21, 9.6, 4.06], [6.43, 9.49, 9.36], [0.01, 10.32, 7.96], [0.92, 6.87, 1.21], [7.23, 1.58, 9.76], [0.2, 1.0, 10.45], [10.95, 2.17, 7.2], [2.57, 8.71, 6.79], [10.78, 5.55, 9.93], [4.81, 2.77, 5.35], [8.88, 5.08, 6.44], [10.51, 8.36, 6.36], [2.0, 6.41, 5.61], [2.38, 4.12, 3.33]]}}, "density": {"method": "It's an input.", "g_per_cm3": 2.5}, "pressure": {"method": "The static pressure at that density, in r²SCAN+rVV10 by our DFT code.", "known_error": "It was within 1.5 GPa of VASP's in 19 films. It depends on the quench, and isn't a prediction of a deposited film's stress.", "gpa": -9.8}, "thermal_conductivity": {"method": "Calculated by the harmonic theory of Allen and Feldman, in r²SCAN+rVV10 without spin, by our plane-wave PAW DFT code. That relaxed the cell's atoms again at its volume, to 0.003 eV/Å, and found its force constants by perturbation theory, at 500 eV and the k-point (¼, ¼, ¼). They were interpolated to 4×4×4 wavevectors, with the long-ranged forces of the Born charges. A mode's diffusivity sums its couplings to the others by the heat flux, and we gave that sum's delta function a Gaussian's standard deviation of 1.6 meV, which is four spacings of the lower half of the modes. The modes have Bose–Einstein statistics, and the structure is frozen at every temperature. Anharmonicity, the long free paths of sound waves, any electrons' heat and a film's interfaces are left out.", "known_error": "It failed its check, and can read far too low. For 17 films of silicon nitride, silicon and carbon at room temperature, it gave a median 0.7 of the measured value, and 0.4 to 1.0 for eight in ten. It told them apart no better than one constant does. Hydrogenated silicon came out at a third of the measured value, and a bulk diamond-like carbon at under a tenth. Three carbon films read 0.8 to 1.5 at room temperature, and 0.4 to 0.9 at 100 K.", "cautions": ["Some of these results are doubtful; see the notes after them."], "at_300_k_w_per_m_k": 1.07, "along_x_y_and_z_at_300_k_w_per_m_k": [1.1, 0.968, 1.13], "by_temperature_w_per_m_k": {"100 K": 0.436, "150 K": 0.679, "200 K": 0.854, "250 K": 0.977, "300 K": 1.07, "400 K": 1.18, "500 K": 1.24, "600 K": 1.28}, "notes_on_the_results": {"cautions": ["In this cell, halving or doubling the Gaussian changes the value at 100 K by 15%."]}}, "dielectric_response": {"method": "Perturbation theory in r²SCAN+rVV10 by our DFT code, on a shifted 2×2×2 mesh, with the ions' part from the harmonic modes at Γ. One soft mode can dominate that part in a cell.", "known_error": "These weren't checked against measurements, and defect levels in a quenched cell's gap can inflate them. In 16 cells the electronic constant was a median 7% above that of a method in VASP, and the static one 11%.", "electronic_dielectric_constant": 6.61, "static_dielectric_constant": 11.9, "mean_born_charges_e": {"C": -2.48, "H": -0.41, "N": -2.8, "Si": 2.65}}, "notes_on_the_results": {"remarks": ["1 of the 6 melts ended with crystallites or stacked layers, and is left out."]}, "run_times": ["r²SCAN+rVV10 relaxation, perturbation theory with a field and Allen–Feldman sums in our DFT code (104 atoms): 734 s on 16 vCPUs (AMD EPYC)."]}